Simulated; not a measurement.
{"formula": "AcSF", "space_group": "P4/nmm", "property": "point defect", "of": {"defect": "F vacancy"}, "method": {"name": "DD-RSH-CAM supercell at one k-point, with the atoms held where r²SCAN left them after a search in PBEsol, and corrected for its size", "program": "VASP 6.6.1, with our DFT code for the band gap and the permittivities, and pydefect 0.10.1 for the correction", "known_error": "Seven anion vacancies' levels were 0.2 eV from measured ones on average."}, "notes": ["Charges from +1 to −1 were calculated, in a supercell of 48 atoms whose images lie 11.0 Å apart. There, at one mean-value k-point, away from Γ, VASP relaxed five defect structures with PBEsol, and then, with r²SCAN, the best at each charge that the defect held. A relaxation stops, often at its first step in the second functional, once it is predicted to gain under 4 meV more in the first or 8 meV in the second, and that gain is counted. One that runs out of steps may have up to 50 meV left. The size correction (after Kumagai and Oba) uses a static permittivity of 15.4 to 15.9 by axis.", "In our tests on seven alkali halides, DD-RSH-CAM's gap was within 0.45 eV of the measured one in five, and 0.8 and 1.3 eV too wide in the two fluorides. So this gap may be too wide, and levels may lie nearer one edge or both than is given.", "The remaining notes are on the crystal's structure and ground state.", "The gap in r²SCAN is typically 20 to 30% too narrow, by our tests."], "values": {"host_band_gap_eV": 3.58, "stable_charges": [1, 0], "transition_levels": [{"charges": "+1/0", "above_valence_band_eV": 3.11, "below_conduction_band_eV": 0.47}]}, "structure": {"origin_choice": 2, "cell": {"a": 4.218, "c": 7.1}, "sites": [["Ac", "2c", 0.25, 0.25, 0.2299], ["S", "2c", 0.25, 0.25, 0.6566], ["F", "2a", 0.75, 0.25, 0]], "relaxed_in": "r²SCAN", "starting_structure": "a guess, made by putting other elements into another crystal's structure, and relaxing or resizing it with learned potentials"}, "ground_state": {"method": "r²SCAN", "program": "our DFT code", "energy_above_hull_meV_per_atom": 0, "magnetic_order": "none"}, "notes_on_the_results": {"notes": ["VASP then ran DD-RSH-CAM on three of the defect's structures and on the perfect cell, with the atoms held. Those are the states that were stable in r²SCAN or might become so, and the hybrid hasn't tested any other charge. The valence-band top is the perfect cell's highest level, moved by r²SCAN's step from its k-point to the true top, and the gap of 3.6 eV is DD-RSH-CAM's by our DFT code. These values leave out spin–orbit coupling, which narrows the ground state's gap by 0.07 eV. DD-RSH-CAM's share of exact exchange falls from 100% at short range to 22% at long range, which is the inverse of the crystal's electronic permittivity, and is half way between at 0.4 Å.", "As the Fermi level rises through the gap, the defect's charge goes from +1 to 0. (+1/0) lies 3.11 eV above the valence-band top and 0.47 eV below the conduction-band bottom. No negative state was found to be stable in the gap (though the crossing (0/−1) lies only 0.30 eV inside the conduction band).", "Counting from the valence-band top, the study from r²SCAN's energies, in HSE06's gap of 2.9 eV, has (+1/0) at 2.71 eV. That puts (+1/0) 0.21 eV below HSE06's conduction-band bottom.", "At a charge of +1, its 4 nearest Ac (at first 2.67 Å away) move about 0.15 Å outwards, its 4 nearest F (at first 2.98 Å away) move by under 0.05 Å on average, and its 4 nearest S (at first 3.22 Å away) move about 0.15 Å inwards. At a charge of 0, with one unpaired electron and 81% of the atoms' spin on four Ac, its 4 nearest Ac (at first 2.67 Å away) move by under 0.05 Å on average, its 4 nearest F (at first 2.98 Å away) move about 0.05 Å outwards, and its 4 nearest S (at first 3.22 Å away) move about 0.05 Å inwards."]}, "run_times": {"this_property": ["Our DFT code, r²SCAN DFPT permittivity and Born charges with their ground state (6 atoms, 128 k-points, 128-point k-mesh for the field's response in a reduced basis, 864-point k-mesh for the sum of the electric susceptibility): 3.6 min on 4 vCPUs (Intel Xeon).", "Our DFT code, RPA@r²SCAN dielectric matrix at one q-point with its ground state (6 atoms, 4 k-points, 1,134 empty bands, 150 eV screening cutoff): 17 s on 16 vCPUs (Intel Xeon).", "Our DFT code, DD-RSH-CAM single point (6 atoms, 64 k-points): 13 s on 16 vCPUs (AMD EPYC).", "Our DFT code, DD-RSH-CAM's screened stand-in single point with band energies (6 atoms, 64 k-points, bands at 1 k-point): 58 s on 16 vCPUs (Intel Xeon).", "Our DFT code, r²SCAN single point (6 atoms, 64 k-points): 4 s on 4 vCPUs (Intel Xeon).", "Our DFT code, HSE06 single point with band energies (6 atoms, 64 k-points, bands at 1 k-point): 24 s on 16 vCPUs (AMD EPYC).", "Our DFT code, r²SCAN single point with band energies (6 atoms, 144 k-points, bands at 4 k-points): 7 s on 4 vCPUs (Intel Xeon).", "Our DFT code, r²SCAN DFPT Γ-point phonons, permittivity and Born charges with their ground state (6 atoms, 128 k-points, 128-point k-mesh for the field's response in a reduced basis, 864-point k-mesh for the sum of the electric susceptibility): 65 s on 16 vCPUs (Intel Xeon).", "pydefect, finite-size charge corrections, 7 runs: 1 to 3 s each on 4 vCPUs (AMD EPYC), summing to 13 s.", "Its runs, timed or not, include those on the perfect crystal, and the semilocal search for the defect's structures."]}}